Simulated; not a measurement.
{"formula": "ZrSiO4", "space_group": "I4_1/amd", "property": "relaxed structure and ground state", "method": {"name": "rev-vdW-DF2", "program": "VASP 6.6.1", "in_general": "The crystal is relaxed with density functional theory in VASP, a plane-wave PAW code, using rev-vdW-DF2, a nonlocal van der Waals functional, with spin. DFT starts from a learned potential's guess (PET-MAD or PET-OMat) where that lies near the starting structure, and from the starting structure too where the guess goes far. A few collinear magnetic orders are tried wherever a moment survives, and the relaxation keeps the starting symmetry unless such an order lowers it. All this is at 0 K, for perfectly ordered crystals, without zero-point energy, spin–orbit coupling or a Hubbard U. VASP gives the energies, forces and stresses, and our own optimiser moves the atoms and the cell, with the stress corrected for the finite cutoff."}, "structure": {"origin_choice": 2, "cell": {"a": 6.638, "c": 6.019}, "sites": [["Zr", "4a", 0, 0.75, 0.125], ["Si", "4b", 0, 0.25, 0.375], ["O", "16h", 0, 0.0655, 0.1948]], "relaxed_in": "rev-vdW-DF2", "starting_structure": "a measured one from the Crystallography Open Database", "before_relaxation": {"space_group": "I4_1/amd", "origin_choice": 2, "cell": {"a": 6.614, "c": 5.985}, "sites": [["Zr", "4a", 0, 0.75, 0.125], ["Si", "4b", 0, 0.25, 0.375], ["O", "16h", 0, 0.0658, 0.1954]]}}, "values": {"volume_Å3_per_atom": 11.05, "density_g_per_cm3": 4.59, "formation_energy_eV_per_atom": -3.301, "band_gap_eV": 4.67, "least_direct_gap_eV": 4.91, "magnetic_order": "none"}, "measured": ["Measured at an unlisted temperature: a = 6.604 Å and c = 5.978 Å (Kolesov et al., European Journal of Mineralogy, 2001; COD 9005518). The relaxed volume is 1.7% larger. In the measured cell, the relaxed fractional coordinates put every atom within 0.01 Å of its measured place.", "The calculation began from the structure of COD 9002555 (Finch et al., American Mineralogist 86, 681, 2001)."], "notes_on_the_results": {"notes": ["Relaxed ZrSiO₄: space group I4_1/amd, 12 atoms in the primitive cell, 11.05 Å³ per atom, 4.59 g/cm³", "Neighbours: Zr has 8 O (4 at 2.14 and 4 at 2.28 Å). Si has 4 O at 1.64 Å [SiO₄ tetrahedron, angles 97 to 116°]. O has 1 Si at 1.64 Å and 2 Zr at 2.14 and 2.28 Å. The shortest Zr–Si distance is 3.01 Å, Zr–Zr 3.64 Å and Si–Si 3.64 Å.", "Formation energy: −3.301 eV per atom, from hcp Zr (space group P6_3/mmc), Si (space group Fd-3m) and O₂ molecules.", "Magnetism: no moments survive from a start with parallel spins.", "Band gap (rev-vdW-DF2): 4.67 eV, indirect, from Γ to a point near k = (0.42, 0.39, 0.45). The least direct gap is 4.91 eV, at Γ. Here k is in the reciprocal axes of the conventional cell."]}, "run_times": {"this_calculation": ["VASP, rev-vdW-DF2 single point, 2 runs (12 atoms): 63 s (32 k-points, spin-polarised, light settings) and 70 s (192 k-points) on 16 vCPUs.", "The learned potential PET-OMat, finite-difference Hessian to precondition DFT's relaxation (12 atoms): 9 s on 4 vCPUs (AMD EPYC).", "VASP, rev-vdW-DF2 relaxation (12 atoms, 32 k-points, 3 steps): 78 s on 16 vCPUs (Intel Xeon).", "VASP, rev-vdW-DF2 single point with band energies (12 atoms, 4×4×4 k-mesh, bands at 117 k-points): 78 s on 16 vCPUs (Intel Xeon).", "Together these used 78 vCPU-minutes."]}}